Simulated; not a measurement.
{"formula": "ZrMn6Fe6", "space_group": "Cm", "property": "Bader charges", "method": {"name": "r²SCAN, with Bader's analysis of the density", "program": "our DFT code", "known_error": "In our tests on over 100 crystals, our DFT code's and VASP's mean charges of an element differed by 0.01 e in the median, and by about 0.3 e at most, in perchlorates, where our DFT code's match a calculation with all the electrons."}, "notes": ["Sites are numbered by element in the order of the structure's list, and are given only where an element's atoms differ by 0.05 e or more.", "A Bader charge is not an oxidation state: in a salt it's usually smaller, and in an alloy it also counts how the atoms share the space.", "Our own script averages the atoms' charges, and gives any maximum of the density on a bond between two like atoms of a non-metal or metalloid to those atoms.", "Electrons between the atoms, as in an electride, count as an atom's unless the density has a maximum there.", "The remaining notes are on the crystal's structure and ground state.", "r²SCAN puts the magnetic metals Cr, Fe and Co too low in energy beside many of their compounds, so one that has been made can seem unstable, most of all where that element is among its competing phases.", "r²SCAN can give a metal moments that are too large, or that the real one lacks, and can choose the wrong order.", "r²SCAN's large moments on Mn made several metals' volumes over 5% too large in our tests."], "structure": {"cell": {"a": 12.17, "b": 4.795, "c": 8.518, "beta": 134.39}, "sites": [["Zr", "2a", 0, 0, 0], ["Mn", "2a", 0.0159, 0, 0.3801], ["Mn", "2a", 0.0172, 0, 0.6688], ["Mn", "2a", 0.366, 0, 0.3833], ["Mn", "2a", 0.5151, 0, 0.2359], ["Mn", "2a", 0.5159, 0, 0.8232], ["Mn", "2a", 0.6505, 0, 0.6677], ["Fe", "2a", 0.2978, 0, 0.8148], ["Fe", "2a", 0.7273, 0, 0.2433], ["Fe", "4b", 0.2617, 0.2503, 0.0249], ["Fe", "4b", 0.2654, 0.2553, 0.5313]], "relaxed_in": "r²SCAN", "starting_structure": "a calculated one from the Alexandria database"}, "values": {"mean_charges_e": {"Zr": 1.53, "Mn": 0.14, "Fe": -0.39}, "charges_of_unlike_sites_e": {"Mn1": 0.22, "Mn2": 0.18, "Mn3": 0.24, "Mn4": -0.01, "Mn5": -0.02, "Mn6": 0.21, "Fe1": -0.31, "Fe2": -0.35, "Fe3": -0.43, "Fe4": -0.41}, "mean_basin_volumes_Å3": {"Zr": 15.0, "Mn": 13.4, "Fe": 13.7}}, "ground_state": {"method": "r²SCAN", "program": "our DFT code", "energy_above_hull_meV_per_atom": 71, "magnetic_order": "ferrimagnetic"}, "notes_on_the_results": {"notes": ["The remaining notes are on the crystal's structure and ground state.", "The crystal's relaxation began in space group Immm with 13 atoms in the primitive cell, and didn't keep that symmetry."]}, "run_times": {"this_property": ["Our DFT code, r²SCAN single point with Bader charges (13 atoms, 540 k-points, spin-polarised): 3.2 min on 16 vCPUs (Intel Xeon)."]}}